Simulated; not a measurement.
{"formula": "Mn(OH)Cl", "space_group": "Pnma", "property": "orbital make-up of the electronic states", "method": {"name": "r²SCAN+U+rVV10 (U = 1.7 eV on Mn), with Löwdin's projections of the states", "program": "our DFT code", "known_error": "In our tests on eleven compounds of Cr to Ni, VASP's U, which acts on other orbitals than our DFT code's, gave the d states 1 to 9 points more of the valence edge, in one made the lowest empty state another band's, and moved the d states' centre up by up to 0.4 eV and the anion's p down by up to 0.6 in the five where those were compared, while another choice of orbitals often changes a share by 10 to 60% of itself."}, "notes": ["Our DFT code projects the states on free atoms' orbitals, made orthogonal by Löwdin's method, and our own script averages over energy, so counts and shares are approximate.", "A shell's centre is the mean energy of the middle 80% of its filled states, over all its element's atoms, and its marks are the means around their 10% and 90% points. Its count includes its share of the bonds, so a formally empty shell has one too.", "What a shell has below the lowest energy that is counted, as in the 2s bands of N, O and F, is left out, so its count can be short.", "Energies are from the valence-band top, and states are counted down to −12 eV. A shell may have gaps between its marks, so its centre is a mean and needn't be a level. Weight in a distant band can pull a mark far out, and the centre too.", "The U lowers the filled states of the shell that it acts on and raises the empty ones, so these figures depend on its size.", "The shares of the highest filled and the lowest empty state are means over any states that are degenerate with them. Those within 0.3 eV can differ, since a flatter band nearby can outweigh that state.", "The remaining notes are on the crystal's structure and ground state.", "In our tests on oxides of divalent Mn or Ni, the gap in r²SCAN with a U was mostly too narrow, by up to 1.8 eV.", "r²SCAN+U+rVV10 can choose the wrong magnetic order, or give one to a crystal that really has none."], "caution": "Some of these results are doubtful; see the notes after them.", "structure": {"cell": {"a": 6.005, "b": 3.514, "c": 10.655}, "sites": [["Mn", "4c", 0.2246, 0.25, 0.0139], ["O", "4c", 0.4173, 0.25, 0.5929], ["H", "4c", 0.4296, 0.25, 0.6834], ["Cl", "4c", 0.0863, 0.25, 0.3616]], "relaxed_in": "r²SCAN+U+rVV10 (U = 1.7 eV on Mn)", "starting_structure": "a calculated one from the Open Quantum Materials Database"}, "values": {"filled_shells": {"Mn 3d": {"electrons_per_atom": 5.2, "centre_eV": -2.43, "lower_mark_eV": -4.5, "upper_mark_eV": -0.3}, "O 2p": {"electrons_per_atom": 5.2, "centre_eV": -4.12, "lower_mark_eV": -7.0, "upper_mark_eV": -1.1}, "H 1s": {"electrons_per_atom": 0.3, "centre_eV": -6.74, "lower_mark_eV": -7.4, "upper_mark_eV": -4.0}, "Cl 3p": {"electrons_per_atom": 5.6, "centre_eV": -2.99, "lower_mark_eV": -4.5, "upper_mark_eV": -1.3}}, "shares_within_0.3_eV_of_the_valence_band_top_percent": {"Mn 3d": 47, "O 2p": 28, "Cl 3p": 23, "the rest": 2}, "shares_within_0.3_eV_of_the_conduction_band_bottom_percent": {"H 1s": 13, "Mn 3d": 4, "Cl 3p": 3, "O 2p": 1, "the rest": 80}, "shares_of_the_highest_filled_state_percent": {"Mn 3d": 46, "O 2p": 29, "Cl 3p": 24, "the rest": 2}, "shares_of_the_lowest_empty_state_percent": {"H 1s": 13, "Mn 3d": 3, "Cl 3p": 1, "the rest": 83}}, "ground_state": {"method": "r²SCAN+U+rVV10", "program": "our DFT code", "energy_above_hull_meV_per_atom": 0, "magnetic_order": "antiferromagnetic"}, "notes_on_the_results": {"notes": ["The rest of the states lies in shells that aren't named, such as most elements' outer s, or in no orbital, as between the atoms. At the conduction-band bottom it is so large that the named shells are a poor description. Most metals' empty p shells aren't projected on, so their neighbours' counts and shares take in part of that weight."]}, "run_times": {"this_property": ["Our DFT code, r²SCAN+U+rVV10 single point with density of states (32 atoms, 48 k-points, 486-point k-mesh for the density of states, spin-polarised): 65 s on 16 vCPUs (AMD EPYC)."]}}